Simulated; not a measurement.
{"formula": "ZnAl2O4", "space_group": "Fd-3m", "property": "relaxed structure and ground state", "method": {"name": "optB88-vdW", "program": "VASP 6.6.1", "in_general": "The crystal is relaxed with density functional theory in VASP, a plane-wave PAW code, using optB88-vdW, a nonlocal van der Waals functional, with spin. DFT starts from a learned potential's guess (PET-MAD or PET-OMat) where that lies near the starting structure, and from the starting structure too where the guess goes far. A few collinear magnetic orders are tried wherever a moment survives, and the relaxation keeps the starting symmetry unless such an order lowers it. All this is at 0 K, for perfectly ordered crystals, without zero-point energy, spin–orbit coupling or a Hubbard U. VASP gives the energies, forces and stresses, and our own optimiser moves the atoms and the cell, with the stress corrected for the finite cutoff."}, "values": {"volume_Å3_per_atom": 9.65, "density_g_per_cm3": 4.51, "formation_energy_eV_per_atom": -2.913, "band_gap_eV": 4.04, "least_direct_gap_eV": 4.04, "magnetic_order": "none"}, "structure": {"origin_choice": 2, "cell": {"a": 8.144}, "sites": [["Zn", "8a", 0.125, 0.125, 0.125], ["Al", "16d", 0.5, 0.5, 0.5], ["O", "32e", 0.2643, 0.2643, 0.2643]], "relaxed_in": "optB88-vdW", "starting_structure": "a measured one from the Crystallography Open Database", "before_relaxation": {"space_group": "Fd-3m", "origin_choice": 2, "cell": {"a": 8.085}, "sites": [["Zn", "8a", 0.125, 0.125, 0.125], ["Al", "16d", 0.5, 0.5, 0.5], ["O", "32e", 0.2644, 0.2644, 0.2644]]}}, "measured": ["Measured at an unlisted temperature: a = 8.085 Å (Popovic et al., American Mineralogist, 2009; COD 9013642). The relaxed volume is 2.2% larger. In the measured cell, the relaxed fractional coordinates put every atom within 0.01 Å of its measured place."], "notes_on_the_results": {"notes": ["Relaxed ZnAl₂O₄: space group Fd-3m, 14 atoms in the primitive cell, 9.65 Å³ per atom, 4.51 g/cm³", "Neighbours: Zn has 4 O at 1.96 Å [ZnO₄ tetrahedron]. Al has 6 O at 1.93 Å [AlO₆ octahedron, angles 83 to 97°]. O has 3 Al at 1.93 Å and 1 Zn at 1.96 Å. The shortest Al–Al distance is 2.88 Å, Zn–Al 3.38 Å and Zn–Zn 3.53 Å.", "Formation energy: −2.913 eV per atom, from hcp Zn (space group P6_3/mmc), fcc Al (space group Fm-3m) and O₂ molecules.", "Magnetism: no moments survive from a start with parallel spins.", "Band gap (optB88-vdW): 4.04 eV, direct, at Γ."]}, "run_times": {"this_calculation": ["VASP, optB88-vdW single point, 2 runs (14 atoms): 41 s (6×6×6 k-mesh) and 44 s (4×4×4 k-mesh, spin-polarised, light settings) on 16 vCPUs (Intel Xeon).", "The learned potential PET-OMat, finite-difference Hessian to precondition DFT's relaxation (14 atoms): 8 s on 4 vCPUs (Intel Xeon).", "VASP, optB88-vdW relaxation (14 atoms, 4×4×4 k-mesh, 3 steps): 75 s on 16 vCPUs (AMD EPYC).", "VASP, optB88-vdW single point with band energies (14 atoms, 4×4×4 k-mesh, bands at 52 k-points): 88 s on 16 vCPUs (AMD EPYC).", "Together these used 67 vCPU-minutes."]}}